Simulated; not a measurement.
{"material": "amorphous Ti₀.₆Sr₀.₄O₁.₆ on GaN", "family": "amorphous insulators on GaN and silicon carbide", "design": {"channel": "GaN", "host": "Ti", "guest": "Sr", "share": 0.4, "nitrogen": 0}, "what": "one periodic stack of amorphous Ti₀.₆Sr₀.₄O₁.₆ and GaN(0001), with two interfaces", "formula": "Ga120Sr16Ti24H18N120O73", "method": "Quenched from the melt with the learned potential PET-MAD, and partly relaxed in r²SCAN with the channel's inner planes held. The barriers use this stack's line-up, HSE06 edges for the channel, and dielectric-dependent PBE0 edges for the vibrating glass. The channel is two mirrored halves, whose backs are capped with hydrogen and face each other across a gap.", "check_against_measurements": {"summary": "Barriers for holes were compared with 18 photoemission values from three groups, mostly of simple oxides on GaN. A change of insulator within one group's values was 0.63 eV off, against 1.03 eV for predicting no change, but among the metal oxides alone it was hardly better than predicting no change. Barriers for electrons failed the same check (1.6 eV off, no better than no change), and oxynitrides, the interface's own dipole and the other properties are unchecked.", "properties": {"barrier for holes": {"bar": "missed, with an error in a change of 0.63 eV, where 0.5 was allowed and predicting no change gives 1.03", "least_change_taken_as_resolved": "0.65 eV"}}, "failed": {"barrier for electrons": "an error in a change of 1.63 eV, against a bar of 0.50 and 1.60 for predicting no change"}}, "known_limit": "Against 12 measured cases on GaN and SiC, ten of this method's conduction edges were within about 0.8 eV, as often high as low. MgO's was about 3 eV too low, and that of an oxide of Al and Ti 1.5 eV too high. So a change in the barrier for electrons between insulators was no better than predicting none.", "caveats": ["By our own rule, a cell is partly crystallised if its cations' strongest Bragg peak is over half a perfect crystal's. Glassy ones have 0.15 to 0.4 of it, and some lie between.", "The hybrid's gaps of these glasses can miss those of real films by about 2 eV either way. Silica's is 9.9 eV against a measured 8.9 (Afanas'ev and Stesmans, 2000), and MgO's barriers on GaN are 2.3 eV for holes and 0.1 for electrons, against a measured 1.2 and 2.8 (Supardan and colleagues, 2019)."], "against_photoemission": "This very pair wasn't compared. In the check's TiO₂ on GaN, the insulator's conduction edge over the channel's valence edge is 0.53 eV above one group's measured value, and the barrier for holes is 0.34 eV above one group's measured value. This design may miss by another amount.", "quench_ps": 13.8, "partly_crystallised": false, "strongest_bragg_peak_of_the_cations": 0.186, "barriers_ev": {"electrons": 1.466, "holes": 0.994}, "r2scan_gap_at_one_k_point_ev": 2.327, "largest_force_left_ev_angstrom": 0.06, "structure_from_learned_potential": {"lattice_angstrom": [[9.567, 5.524, 0.0], [-9.567, 5.524, 0.0], [0.0, 0.0, 46.402]], "sites_fractional": [["Ga", 0.9965, 0.5041, 0.604], ["Ga", 0.1693, 0.837, 0.6048], ["Ga", 0.9983, 0.0059, 0.605], ["Ga", 0.1647, 0.3334, 0.6011], ["Ga", 0.3309, 0.667, 0.6063], ["Ga", 0.327, 0.1634, 0.6063], ["Ga", 0.491, 0.4965, 0.6045], ["Ga", 0.6695, 0.8358, 0.604], ["Ga", 0.5082, 0.0039, 0.6077], ["Ga", 0.6607, 0.3329, 0.6072], ["Ga", 0.83, 0.6649, 0.6037], ["Ga", 0.8338, 0.1699, 0.6027], ["N", 0.1676, 0.6699, 0.5912], ["N", 0.3393, 0.0013, 0.5927], ["N", 0.1655, 0.1662, 0.5898], ["N", 0.3297, 0.5037, 0.5899], ["N", 0.4992, 0.8337, 0.5926], ["N", 0.493, 0.3303, 0.5916], ["N", 0.6623, 0.665, 0.5915], ["N", 0.8331, 0.0018, 0.5898], ["N", 0.6653, 0.1682, 0.5913], ["N", 0.8266, 0.4975, 0.5903], ["N", 0.0003, 0.8374, 0.5918], ["N", 0.9987, 0.3382, 0.5901], ["Ga", 0.1673, 0.667, 0.549], ["Ga", 0.335, 0.0006, 0.5497], ["Ga", 0.167, 0.166, 0.5483], ["Ga", 0.3336, 0.5014, 0.5483], ["Ga", 0.4994, 0.8336, 0.5496], ["Ga", 0.4992, 0.3326, 0.5495], ["Ga", 0.6659, 0.6661, 0.5489], ["Ga", 0.8337, 0.0002, 0.5482], ["Ga", 0.6656, 0.1669, 0.5492], ["Ga", 0.8317, 0.4988, 0.5487], ["Ga", 0.0003, 0.8341, 0.5491], ["Ga", 0.9995, 0.3342, 0.5482], ["N", 0.0, 0.5, 0.5349], ["N", 0.1667, 0.8333, 0.5349], ["N", 0.0, 0.0, 0.5349], ["N", 0.1667, 0.3333, 0.5349], ["N", 0.3333, 0.6667, 0.5349], ["N", 0.3333, 0.1667, 0.5349], ["N", 0.5, 0.5, 0.5349], ["N", 0.6667, 0.8333, 0.5349], ["N", 0.5, 0.0, 0.5349], ["N", 0.6667, 0.3333, 0.5349], ["N", 0.8333, 0.6667, 0.5349], ["N", 0.8333, 0.1667, 0.5349], ["Ga", 0.0, 0.5, 0.4927], ["Ga", 0.1667, 0.8333, 0.4927], ["Ga", 0.0, 0.0, 0.4927], ["Ga", 0.1667, 0.3333, 0.4927], ["Ga", 0.3333, 0.6667, 0.4927], ["Ga", 0.3333, 0.1667, 0.4927], ["Ga", 0.5, 0.5, 0.4927], ["Ga", 0.6667, 0.8333, 0.4927], ["Ga", 0.5, 0.0, 0.4927], ["Ga", 0.6667, 0.3333, 0.4927], ["Ga", 0.8333, 0.6667, 0.4927], ["Ga", 0.8333, 0.1667, 0.4927], ["N", 0.1667, 0.6667, 0.4789], ["N", 0.3333, 1.0, 0.4789], ["N", 0.1667, 0.1667, 0.4789], ["N", 0.3333, 0.5, 0.4789], ["N", 0.5, 0.8333, 0.4789], ["N", 0.5, 0.3333, 0.4789], ["N", 0.6667, 0.6667, 0.4789], ["N", 0.8333, 1.0, 0.4789], ["N", 0.6667, 0.1667, 0.4789], ["N", 0.8333, 0.5, 0.4789], ["N", 0.0, 0.8333, 0.4789], ["N", 1.0, 0.3333, 0.4789], ["Ga", 0.1667, 0.6667, 0.4368], ["Ga", 0.3333, 1.0, 0.4368], ["Ga", 0.1667, 0.1667, 0.4368], ["Ga", 0.3333, 0.5, 0.4368], ["Ga", 0.5, 0.8333, 0.4368], ["Ga", 0.5, 0.3333, 0.4368], ["Ga", 0.6667, 0.6667, 0.4368], ["Ga", 0.8333, 1.0, 0.4368], ["Ga", 0.6667, 0.1667, 0.4368], ["Ga", 0.8333, 0.5, 0.4368], ["Ga", 0.0, 0.8333, 0.4368], ["Ga", 1.0, 0.3333, 0.4368], ["N", 0.0, 0.5, 0.423], ["N", 0.1667, 0.8333, 0.423], ["N", 0.0, 0.0, 0.423], ["N", 0.1667, 0.3333, 0.423], ["N", 0.3333, 0.6667, 0.423], ["N", 0.3333, 0.1667, 0.423], ["N", 0.5, 0.5, 0.423], ["N", 0.6667, 0.8333, 0.423], ["N", 0.5, 0.0, 0.423], ["N", 0.6667, 0.3333, 0.423], ["N", 0.8333, 0.6667, 0.423], ["N", 0.8333, 0.1667, 0.423], ["Ga", 0.0, 0.5, 0.3808], ["Ga", 0.1667, 0.8333, 0.3808], ["Ga", 0.0, 0.0, 0.3808], ["Ga", 0.1667, 0.3333, 0.3808], ["Ga", 0.3333, 0.6667, 0.3808], ["Ga", 0.3333, 0.1667, 0.3808], ["Ga", 0.5, 0.5, 0.3808], ["Ga", 0.6667, 0.8333, 0.3808], ["Ga", 0.5, 0.0, 0.3808], ["Ga", 0.6667, 0.3333, 0.3808], ["Ga", 0.8333, 0.6667, 0.3808], ["Ga", 0.8333, 0.1667, 0.3808], ["N", 0.1667, 0.6667, 0.367], ["N", 0.3333, 1.0, 0.367], ["N", 0.1667, 0.1667, 0.367], ["N", 0.3333, 0.5, 0.367], ["N", 0.5, 0.8333, 0.367], ["N", 0.5, 0.3333, 0.367], ["N", 0.6667, 0.6667, 0.367], ["N", 0.8333, 1.0, 0.367], ["N", 0.6667, 0.1667, 0.367], ["N", 0.8333, 0.5, 0.367], ["N", 0.0, 0.8333, 0.367], ["N", 1.0, 0.3333, 0.367], ["H", 0.3333, 1.0, 0.345], ["H", 0.1667, 0.1667, 0.345], ["H", 0.3333, 0.5, 0.345], ["H", 0.5, 0.8333, 0.345], ["H", 0.6667, 0.6667, 0.345], ["H", 0.6667, 0.1667, 0.345], ["H", 0.8333, 0.5, 0.345], ["H", 0.0, 0.8333, 0.345], ["H", 1.0, 0.3333, 0.345], ["Ga", 0.9978, 0.4972, 0.0011], ["Ga", 0.1668, 0.831, 0.0018], ["Ga", 0.0056, 0.9989, 0.9996], ["Ga", 0.1699, 0.3359, 0.9998], ["Ga", 0.3386, 0.6685, 0.0023], ["Ga", 0.3335, 0.164, 0.9984], ["Ga", 0.5013, 0.5011, 0.9996], ["Ga", 0.673, 0.8388, 0.9995], ["Ga", 0.5014, 0.0035, 0.0011], ["Ga", 0.6664, 0.3348, 0.0005], ["Ga", 0.8345, 0.6669, 0.0015], ["Ga", 0.8363, 0.1693, 0.9996], ["N", 0.1682, 0.6639, 0.014], ["N", 0.3328, 0.999, 0.0142], ["N", 0.1705, 0.1691, 0.0129], ["N", 0.3362, 0.5005, 0.0145], ["N", 0.5046, 0.8377, 0.0143], ["N", 0.498, 0.332, 0.013], ["N", 0.6675, 0.6689, 0.0131], ["N", 0.8404, 0.0044, 0.0131], ["N", 0.6692, 0.1686, 0.0139], ["N", 0.8316, 0.4989, 0.015], ["N", 0.001, 0.8329, 0.015], ["N", 0.003, 0.3338, 0.0139], ["Ga", 0.1667, 0.6661, 0.0562], ["Ga", 0.3334, 0.0003, 0.0561], ["Ga", 0.1675, 0.1671, 0.0554], ["Ga", 0.3337, 0.4995, 0.0562], ["Ga", 0.5012, 0.8343, 0.0562], ["Ga", 0.4994, 0.3329, 0.0555], ["Ga", 0.6665, 0.667, 0.0557], ["Ga", 0.8347, 0.0008, 0.0555], ["Ga", 0.6675, 0.1671, 0.056], ["Ga", 0.8329, 0.4997, 0.0565], ["Ga", 0.0, 0.8336, 0.0565], ["Ga", 0.0006, 0.3332, 0.0559], ["N", 0.0, 0.5, 0.0698], ["N", 0.1667, 0.8333, 0.0698], ["N", 0.0, 0.0, 0.0698], ["N", 0.1667, 0.3333, 0.0698], ["N", 0.3333, 0.6667, 0.0698], ["N", 0.3333, 0.1667, 0.0698], ["N", 0.5, 0.5, 0.0698], ["N", 0.6667, 0.8333, 0.0698], ["N", 0.5, 0.0, 0.0698], ["N", 0.6667, 0.3333, 0.0698], ["N", 0.8333, 0.6667, 0.0698], ["N", 0.8333, 0.1667, 0.0698], ["Ga", 0.0, 0.5, 0.1119], ["Ga", 0.1667, 0.8333, 0.1119], ["Ga", 0.0, 0.0, 0.1119], ["Ga", 0.1667, 0.3333, 0.1119], ["Ga", 0.3333, 0.6667, 0.1119], ["Ga", 0.3333, 0.1667, 0.1119], ["Ga", 0.5, 0.5, 0.1119], ["Ga", 0.6667, 0.8333, 0.1119], ["Ga", 0.5, 0.0, 0.1119], ["Ga", 0.6667, 0.3333, 0.1119], ["Ga", 0.8333, 0.6667, 0.1119], ["Ga", 0.8333, 0.1667, 0.1119], ["N", 0.1667, 0.6667, 0.1257], ["N", 0.3333, 1.0, 0.1257], ["N", 0.1667, 0.1667, 0.1257], ["N", 0.3333, 0.5, 0.1257], ["N", 0.5, 0.8333, 0.1257], ["N", 0.5, 0.3333, 0.1257], ["N", 0.6667, 0.6667, 0.1257], ["N", 0.8333, 1.0, 0.1257], ["N", 0.6667, 0.1667, 0.1257], ["N", 0.8333, 0.5, 0.1257], ["N", 0.0, 0.8333, 0.1257], ["N", 1.0, 0.3333, 0.1257], ["Ga", 0.1667, 0.6667, 0.1679], ["Ga", 0.3333, 1.0, 0.1679], ["Ga", 0.1667, 0.1667, 0.1679], ["Ga", 0.3333, 0.5, 0.1679], ["Ga", 0.5, 0.8333, 0.1679], ["Ga", 0.5, 0.3333, 0.1679], ["Ga", 0.6667, 0.6667, 0.1679], ["Ga", 0.8333, 1.0, 0.1679], ["Ga", 0.6667, 0.1667, 0.1679], ["Ga", 0.8333, 0.5, 0.1679], ["Ga", 0.0, 0.8333, 0.1679], ["Ga", 1.0, 0.3333, 0.1679], ["N", 0.0, 0.5, 0.1817], ["N", 0.1667, 0.8333, 0.1817], ["N", 0.0, 0.0, 0.1817], ["N", 0.1667, 0.3333, 0.1817], ["N", 0.3333, 0.6667, 0.1817], ["N", 0.3333, 0.1667, 0.1817], ["N", 0.5, 0.5, 0.1817], ["N", 0.6667, 0.8333, 0.1817], ["N", 0.5, 0.0, 0.1817], ["N", 0.6667, 0.3333, 0.1817], ["N", 0.8333, 0.6667, 0.1817], ["N", 0.8333, 0.1667, 0.1817], ["Ga", 0.0, 0.5, 0.2239], ["Ga", 0.1667, 0.8333, 0.2239], ["Ga", 0.0, 0.0, 0.2239], ["Ga", 0.1667, 0.3333, 0.2239], ["Ga", 0.3333, 0.6667, 0.2239], ["Ga", 0.3333, 0.1667, 0.2239], ["Ga", 0.5, 0.5, 0.2239], ["Ga", 0.6667, 0.8333, 0.2239], ["Ga", 0.5, 0.0, 0.2239], ["Ga", 0.6667, 0.3333, 0.2239], ["Ga", 0.8333, 0.6667, 0.2239], ["Ga", 0.8333, 0.1667, 0.2239], ["N", 0.1667, 0.6667, 0.2377], ["N", 0.3333, 1.0, 0.2377], ["N", 0.1667, 0.1667, 0.2377], ["N", 0.3333, 0.5, 0.2377], ["N", 0.5, 0.8333, 0.2377], ["N", 0.5, 0.3333, 0.2377], ["N", 0.6667, 0.6667, 0.2377], ["N", 0.8333, 1.0, 0.2377], ["N", 0.6667, 0.1667, 0.2377], ["N", 0.8333, 0.5, 0.2377], ["N", 0.0, 0.8333, 0.2377], ["N", 1.0, 0.3333, 0.2377], ["H", 0.3333, 1.0, 0.2597], ["H", 0.1667, 0.1667, 0.2597], ["H", 0.3333, 0.5, 0.2597], ["H", 0.5, 0.8333, 0.2597], ["H", 0.6667, 0.6667, 0.2597], ["H", 0.6667, 0.1667, 0.2597], ["H", 0.8333, 0.5, 0.2597], ["H", 0.0, 0.8333, 0.2597], ["H", 1.0, 0.3333, 0.2597], ["Ti", 0.7925, 0.3089, 0.9402], ["Ti", 0.4665, 0.6549, 0.7978], ["O", 0.4535, 0.4867, 0.6433], ["O", 0.2688, 0.0492, 0.7025], ["Ti", 0.3094, 0.5113, 0.9393], ["O", 0.2836, 0.1228, 0.6452], ["O", 0.2537, 0.0465, 0.844], ["O", 0.077, 0.3019, 0.8876], ["Ti", 0.1663, 0.9843, 0.9361], ["Ti", 0.2961, 0.1058, 0.7407], ["Ti", 0.8189, 0.0897, 0.8083], ["O", 0.9666, 0.4941, 0.9617], ["Ti", 0.4558, 0.3541, 0.8112], ["Sr", 0.2869, 0.2528, 0.8767], ["Sr", 0.0935, 0.4037, 0.8228], ["O", 0.9855, 0.1962, 0.7914], ["O", 0.8211, 0.1698, 0.8418], ["O", 0.8303, 0.9354, 0.816], ["Ti", 0.697, 0.9931, 0.6656], ["O", 0.2848, 0.3051, 0.8234], ["O", 0.279, 0.6525, 0.7205], ["O", 0.6815, 0.8724, 0.9604], ["O", 0.0372, 0.9967, 0.9607], ["O", 0.9829, 0.3879, 0.7414], ["Sr", 0.7535, 0.6806, 0.8171], ["O", 0.2845, 0.5731, 0.792], ["O", 0.4929, 0.5, 0.9597], ["O", 0.3981, 0.474, 0.9085], ["O", 0.8347, 0.6667, 0.6437], ["O", 0.4991, 0.001, 0.9608], ["O", 0.6577, 0.327, 0.9602], ["O", 0.1353, 0.0685, 0.9083], ["Ti", 0.9958, 0.6917, 0.6605], ["O", 0.164, 0.8318, 0.6457], ["O", 0.5292, 0.0777, 0.8551], ["O", 0.6704, 0.0879, 0.7849], ["O", 0.0929, 0.4002, 0.687], ["O", 0.5161, 0.8391, 0.9093], ["O", 0.852, 0.6651, 0.962], ["Sr", 0.6463, 0.6538, 0.6742], ["O", 0.4687, 0.1913, 0.7973], ["Ti", 0.0955, 0.541, 0.7182], ["Sr", 0.9699, 0.1605, 0.7379], ["Sr", 0.972, 0.7857, 0.7342], ["O", 0.6096, 0.869, 0.6989], ["O", 0.6589, 0.1748, 0.9164], ["O", 0.3796, 0.6778, 0.9625], ["Ti", 0.648, 0.469, 0.7373], ["O", 0.8924, 0.4264, 0.9089], ["O", 0.3271, 0.6555, 0.6477], ["Ti", 0.4749, 0.1273, 0.9315], ["Ti", 0.5839, 0.1689, 0.7683], ["O", 0.4703, 0.3141, 0.7385], ["O", 0.1021, 0.15, 0.6924], ["Sr", 0.3535, 0.8474, 0.6826], ["O", 0.8427, 0.1673, 0.6424], ["O", 0.0916, 0.5506, 0.8621], ["O", 0.7152, 0.3315, 0.7509], ["Sr", 0.8214, 0.3561, 0.6768], ["Ti", 0.0662, 0.4545, 0.8939], ["Sr", 0.6357, 0.9174, 0.8638], ["Ti", 0.6446, 0.8078, 0.7355], ["O", 0.2022, 0.5662, 0.9198], ["O", 0.3316, 0.9913, 0.914], ["O", 0.9874, 0.5351, 0.6426], ["O", 0.7045, 0.5849, 0.9055], ["O", 0.9124, 0.4493, 0.8024], ["O", 0.0075, 0.0468, 0.6446], ["Ti", 0.9907, 0.6599, 0.945], ["O", 0.7994, 0.5823, 0.7638], ["O", 0.3319, 0.1266, 0.9588], ["O", 0.1442, 0.806, 0.9619], ["O", 0.0628, 0.6359, 0.7519], ["O", 0.9092, 0.7324, 0.8571], ["O", 0.2043, 0.1959, 0.7526], ["Ti", 0.1313, 0.0218, 0.671], ["O", 0.8151, 0.887, 0.8925], ["O", 0.5446, 0.7131, 0.8316], ["O", 0.4495, 0.047, 0.7453], ["O", 0.4921, 0.2882, 0.9109], ["Sr", 0.3373, 0.4523, 0.7439], ["O", 0.8487, 0.202, 0.9599], ["Ti", 0.901, 0.4769, 0.7666], ["O", 0.022, 0.7805, 0.9127], ["Sr", 0.4572, 0.2969, 0.677], ["O", 0.6385, 0.3166, 0.6456], ["O", 0.5142, 0.5157, 0.7883], ["O", 0.1888, 0.364, 0.9601], ["Sr", 0.9381, 0.0901, 0.924], ["O", 0.6988, 0.4752, 0.7014], ["Sr", 0.297, 0.7982, 0.7688], ["Ti", 0.2885, 0.4858, 0.6636], ["O", 0.9981, 0.8484, 0.6838], ["O", 0.5321, 0.7838, 0.767], ["Sr", 0.1076, 0.0666, 0.8019], ["O", 0.0092, 0.6158, 0.6958], ["O", 0.7015, 0.8607, 0.644], ["O", 0.8224, 0.9037, 0.744], ["O", 0.8438, 0.1277, 0.6917], ["Sr", 0.7152, 0.3097, 0.865], ["Ti", 0.4022, 0.0429, 0.8286], ["Ti", 0.8557, 0.7529, 0.892], ["O", 0.6129, 0.6295, 0.7301], ["Sr", 0.1642, 0.8014, 0.8662], ["O", 0.5466, 0.9972, 0.6491], ["Ti", 0.5459, 0.4639, 0.924], ["Ti", 0.0099, 0.2057, 0.6673], ["O", 0.379, 0.4747, 0.6936], ["Ti", 0.5202, 0.852, 0.9454], ["O", 0.1609, 0.33, 0.6412], ["O", 0.3285, 0.8647, 0.8194], ["O", 0.571, 0.4082, 0.84], ["O", 0.1816, 0.9521, 0.7623]]}, "structure_after_r2scan": {"lattice_angstrom": [[9.567, 5.524, 0.0], [-9.567, 5.524, 0.0], [0.0, 0.0, 46.402]], "sites_fractional": [["Ga", 0.9977, 0.504, 0.6045], ["Ga", 0.1701, 0.836, 0.6047], ["Ga", 0.999, 0.0029, 0.6037], ["Ga", 0.1655, 0.3334, 0.6017], ["Ga", 0.3324, 0.6654, 0.6067], ["Ga", 0.3289, 0.1631, 0.6057], ["Ga", 0.4917, 0.4947, 0.6047], ["Ga", 0.6696, 0.8346, 0.6035], ["Ga", 0.5082, 0.0025, 0.6075], ["Ga", 0.6634, 0.332, 0.6071], ["Ga", 0.8313, 0.664, 0.6039], ["Ga", 0.8337, 0.1683, 0.6021], ["N", 0.169, 0.6691, 0.5914], ["N", 0.3395, 0.0002, 0.5924], ["N", 0.1663, 0.1664, 0.5899], ["N", 0.3302, 0.5023, 0.59], ["N", 0.4995, 0.8325, 0.5924], ["N", 0.4955, 0.3295, 0.5915], ["N", 0.6635, 0.6642, 0.5914], ["N", 0.8339, 0.0004, 0.5894], ["N", 0.6655, 0.1666, 0.591], ["N", 0.8288, 0.4975, 0.5904], ["N", 0.0013, 0.8355, 0.5914], ["N", 0.9995, 0.3379, 0.5903], ["Ga", 0.1674, 0.6669, 0.5492], ["Ga", 0.3351, 0.0004, 0.5496], ["Ga", 0.1672, 0.1665, 0.5483], ["Ga", 0.3335, 0.5012, 0.5485], ["Ga", 0.4993, 0.8334, 0.5496], ["Ga", 0.4997, 0.3326, 0.5495], ["Ga", 0.6661, 0.6659, 0.549], ["Ga", 0.8337, 1.0, 0.548], ["Ga", 0.6655, 0.1668, 0.5491], ["Ga", 0.8321, 0.4988, 0.5489], ["Ga", 0.0003, 0.8336, 0.549], ["Ga", 0.9999, 0.3346, 0.5483], ["N", 0.0, 0.5, 0.5349], ["N", 0.1667, 0.8333, 0.5349], ["N", 0.0, 0.0, 0.5349], ["N", 0.1667, 0.3333, 0.5349], ["N", 0.3333, 0.6667, 0.5349], ["N", 0.3333, 0.1667, 0.5349], ["N", 0.5, 0.5, 0.5349], ["N", 0.6667, 0.8333, 0.5349], ["N", 0.5, 0.0, 0.5349], ["N", 0.6667, 0.3333, 0.5349], ["N", 0.8333, 0.6667, 0.5349], ["N", 0.8333, 0.1667, 0.5349], ["Ga", 0.0, 0.5, 0.4927], ["Ga", 0.1667, 0.8333, 0.4927], ["Ga", 0.0, 0.0, 0.4927], ["Ga", 0.1667, 0.3333, 0.4927], ["Ga", 0.3333, 0.6667, 0.4927], ["Ga", 0.3333, 0.1667, 0.4927], ["Ga", 0.5, 0.5, 0.4927], ["Ga", 0.6667, 0.8333, 0.4927], ["Ga", 0.5, 0.0, 0.4927], ["Ga", 0.6667, 0.3333, 0.4927], ["Ga", 0.8333, 0.6667, 0.4927], ["Ga", 0.8333, 0.1667, 0.4927], ["N", 0.1667, 0.6667, 0.4789], ["N", 0.3333, 1.0, 0.4789], ["N", 0.1667, 0.1667, 0.4789], ["N", 0.3333, 0.5, 0.4789], ["N", 0.5, 0.8333, 0.4789], ["N", 0.5, 0.3333, 0.4789], ["N", 0.6667, 0.6667, 0.4789], ["N", 0.8333, 1.0, 0.4789], ["N", 0.6667, 0.1667, 0.4789], ["N", 0.8333, 0.5, 0.4789], ["N", 0.0, 0.8333, 0.4789], ["N", 1.0, 0.3333, 0.4789], ["Ga", 0.1667, 0.6667, 0.4368], ["Ga", 0.3333, 1.0, 0.4368], ["Ga", 0.1667, 0.1667, 0.4368], ["Ga", 0.3333, 0.5, 0.4368], ["Ga", 0.5, 0.8333, 0.4368], ["Ga", 0.5, 0.3333, 0.4368], ["Ga", 0.6667, 0.6667, 0.4368], ["Ga", 0.8333, 1.0, 0.4368], ["Ga", 0.6667, 0.1667, 0.4368], ["Ga", 0.8333, 0.5, 0.4368], ["Ga", 0.0, 0.8333, 0.4368], ["Ga", 1.0, 0.3333, 0.4368], ["N", 0.0, 0.5, 0.423], ["N", 0.1667, 0.8333, 0.423], ["N", 0.0, 0.0, 0.423], ["N", 0.1667, 0.3333, 0.423], ["N", 0.3333, 0.6667, 0.423], ["N", 0.3333, 0.1667, 0.423], ["N", 0.5, 0.5, 0.423], ["N", 0.6667, 0.8333, 0.423], ["N", 0.5, 0.0, 0.423], ["N", 0.6667, 0.3333, 0.423], ["N", 0.8333, 0.6667, 0.423], ["N", 0.8333, 0.1667, 0.423], ["Ga", 0.0, 0.5, 0.3808], ["Ga", 0.1667, 0.8333, 0.3808], ["Ga", 0.0, 0.0, 0.3808], ["Ga", 0.1667, 0.3333, 0.3808], ["Ga", 0.3333, 0.6667, 0.3808], ["Ga", 0.3333, 0.1667, 0.3808], ["Ga", 0.5, 0.5, 0.3808], ["Ga", 0.6667, 0.8333, 0.3808], ["Ga", 0.5, 0.0, 0.3808], ["Ga", 0.6667, 0.3333, 0.3808], ["Ga", 0.8333, 0.6667, 0.3808], ["Ga", 0.8333, 0.1667, 0.3808], ["N", 0.1667, 0.6667, 0.367], ["N", 0.3333, 1.0, 0.367], ["N", 0.1667, 0.1667, 0.367], ["N", 0.3333, 0.5, 0.367], ["N", 0.5, 0.8333, 0.367], ["N", 0.5, 0.3333, 0.367], ["N", 0.6667, 0.6667, 0.367], ["N", 0.8333, 1.0, 0.367], ["N", 0.6667, 0.1667, 0.367], ["N", 0.8333, 0.5, 0.367], ["N", 0.0, 0.8333, 0.367], ["N", 1.0, 0.3333, 0.367], ["H", 0.3333, 1.0, 0.345], ["H", 0.1667, 0.1667, 0.345], ["H", 0.3333, 0.5, 0.345], ["H", 0.5, 0.8333, 0.345], ["H", 0.6667, 0.6667, 0.345], ["H", 0.6667, 0.1667, 0.345], ["H", 0.8333, 0.5, 0.345], ["H", 0.0, 0.8333, 0.345], ["H", 1.0, 0.3333, 0.345], ["Ga", 0.9963, 0.4974, 0.9987], ["Ga", 0.1657, 0.8311, 0.0018], ["Ga", 0.004, 0.9979, 1.0], ["Ga", 0.1696, 0.3345, 0.9993], ["Ga", 0.3376, 0.6658, 0.0016], ["Ga", 0.332, 0.1628, 0.9983], ["Ga", 0.5009, 0.4997, 0.9999], ["Ga", 0.6716, 0.8382, 0.9992], ["Ga", 0.4983, 0.0003, 0.0014], ["Ga", 0.6658, 0.3345, 0.9986], ["Ga", 0.8324, 0.6673, 0.0026], ["Ga", 0.8353, 0.1684, 0.9998], ["N", 0.167, 0.6625, 0.0131], ["N", 0.3313, 0.9985, 0.0144], ["N", 0.1695, 0.168, 0.0131], ["N", 0.3353, 0.4991, 0.0144], ["N", 0.503, 0.8353, 0.0142], ["N", 0.4983, 0.3304, 0.0128], ["N", 0.6654, 0.6689, 0.0136], ["N", 0.8386, 0.0032, 0.0132], ["N", 0.6674, 0.168, 0.0133], ["N", 0.8313, 0.4978, 0.0142], ["N", 0.0006, 0.8326, 0.0155], ["N", 0.0028, 0.3354, 0.0131], ["Ga", 0.1663, 0.6655, 0.0557], ["Ga", 0.333, 0.0003, 0.0562], ["Ga", 0.1675, 0.1671, 0.0553], ["Ga", 0.3335, 0.4994, 0.0561], ["Ga", 0.5008, 0.8338, 0.0561], ["Ga", 0.4997, 0.3325, 0.0553], ["Ga", 0.6659, 0.6672, 0.0559], ["Ga", 0.8342, 0.0005, 0.0556], ["Ga", 0.6671, 0.1674, 0.0556], ["Ga", 0.8329, 0.499, 0.056], ["Ga", 0.0001, 0.8337, 0.0567], ["Ga", 0.0009, 0.3341, 0.0554], ["N", 0.0, 0.5, 0.0698], ["N", 0.1667, 0.8333, 0.0698], ["N", 0.0, 0.0, 0.0698], ["N", 0.1667, 0.3333, 0.0698], ["N", 0.3333, 0.6667, 0.0698], ["N", 0.3333, 0.1667, 0.0698], ["N", 0.5, 0.5, 0.0698], ["N", 0.6667, 0.8333, 0.0698], ["N", 0.5, 0.0, 0.0698], ["N", 0.6667, 0.3333, 0.0698], ["N", 0.8333, 0.6667, 0.0698], ["N", 0.8333, 0.1667, 0.0698], ["Ga", 0.0, 0.5, 0.1119], ["Ga", 0.1667, 0.8333, 0.1119], ["Ga", 0.0, 0.0, 0.1119], ["Ga", 0.1667, 0.3333, 0.1119], ["Ga", 0.3333, 0.6667, 0.1119], ["Ga", 0.3333, 0.1667, 0.1119], ["Ga", 0.5, 0.5, 0.1119], ["Ga", 0.6667, 0.8333, 0.1119], ["Ga", 0.5, 0.0, 0.1119], ["Ga", 0.6667, 0.3333, 0.1119], ["Ga", 0.8333, 0.6667, 0.1119], ["Ga", 0.8333, 0.1667, 0.1119], ["N", 0.1667, 0.6667, 0.1257], ["N", 0.3333, 1.0, 0.1257], ["N", 0.1667, 0.1667, 0.1257], ["N", 0.3333, 0.5, 0.1257], ["N", 0.5, 0.8333, 0.1257], ["N", 0.5, 0.3333, 0.1257], ["N", 0.6667, 0.6667, 0.1257], ["N", 0.8333, 1.0, 0.1257], ["N", 0.6667, 0.1667, 0.1257], ["N", 0.8333, 0.5, 0.1257], ["N", 0.0, 0.8333, 0.1257], ["N", 1.0, 0.3333, 0.1257], ["Ga", 0.1667, 0.6667, 0.1679], ["Ga", 0.3333, 1.0, 0.1679], ["Ga", 0.1667, 0.1667, 0.1679], ["Ga", 0.3333, 0.5, 0.1679], ["Ga", 0.5, 0.8333, 0.1679], ["Ga", 0.5, 0.3333, 0.1679], ["Ga", 0.6667, 0.6667, 0.1679], ["Ga", 0.8333, 1.0, 0.1679], ["Ga", 0.6667, 0.1667, 0.1679], ["Ga", 0.8333, 0.5, 0.1679], ["Ga", 0.0, 0.8333, 0.1679], ["Ga", 1.0, 0.3333, 0.1679], ["N", 0.0, 0.5, 0.1817], ["N", 0.1667, 0.8333, 0.1817], ["N", 0.0, 0.0, 0.1817], ["N", 0.1667, 0.3333, 0.1817], ["N", 0.3333, 0.6667, 0.1817], ["N", 0.3333, 0.1667, 0.1817], ["N", 0.5, 0.5, 0.1817], ["N", 0.6667, 0.8333, 0.1817], ["N", 0.5, 0.0, 0.1817], ["N", 0.6667, 0.3333, 0.1817], ["N", 0.8333, 0.6667, 0.1817], ["N", 0.8333, 0.1667, 0.1817], ["Ga", 0.0, 0.5, 0.2239], ["Ga", 0.1667, 0.8333, 0.2239], ["Ga", 0.0, 0.0, 0.2239], ["Ga", 0.1667, 0.3333, 0.2239], ["Ga", 0.3333, 0.6667, 0.2239], ["Ga", 0.3333, 0.1667, 0.2239], ["Ga", 0.5, 0.5, 0.2239], ["Ga", 0.6667, 0.8333, 0.2239], ["Ga", 0.5, 0.0, 0.2239], ["Ga", 0.6667, 0.3333, 0.2239], ["Ga", 0.8333, 0.6667, 0.2239], ["Ga", 0.8333, 0.1667, 0.2239], ["N", 0.1667, 0.6667, 0.2377], ["N", 0.3333, 1.0, 0.2377], ["N", 0.1667, 0.1667, 0.2377], ["N", 0.3333, 0.5, 0.2377], ["N", 0.5, 0.8333, 0.2377], ["N", 0.5, 0.3333, 0.2377], ["N", 0.6667, 0.6667, 0.2377], ["N", 0.8333, 1.0, 0.2377], ["N", 0.6667, 0.1667, 0.2377], ["N", 0.8333, 0.5, 0.2377], ["N", 0.0, 0.8333, 0.2377], ["N", 1.0, 0.3333, 0.2377], ["H", 0.3333, 1.0, 0.2597], ["H", 0.1667, 0.1667, 0.2597], ["H", 0.3333, 0.5, 0.2597], ["H", 0.5, 0.8333, 0.2597], ["H", 0.6667, 0.6667, 0.2597], ["H", 0.6667, 0.1667, 0.2597], ["H", 0.8333, 0.5, 0.2597], ["H", 0.0, 0.8333, 0.2597], ["H", 1.0, 0.3333, 0.2597], ["Ti", 0.7872, 0.2894, 0.9379], ["Ti", 0.4903, 0.6535, 0.7959], ["O", 0.4552, 0.4814, 0.643], ["O", 0.2801, 0.0439, 0.7011], ["Ti", 0.321, 0.5005, 0.939], ["O", 0.2895, 0.1269, 0.6445], ["O", 0.2574, 0.0245, 0.8426], ["O", 0.1201, 0.3199, 0.8723], ["Ti", 0.1591, 0.9886, 0.936], ["Ti", 0.3154, 0.1079, 0.7392], ["Ti", 0.8423, 0.0748, 0.8037], ["O", 0.9622, 0.4995, 0.9587], ["Ti", 0.4942, 0.3579, 0.8076], ["Sr", 0.2971, 0.2419, 0.8754], ["Sr", 0.119, 0.4094, 0.8215], ["O", 0.0129, 0.2038, 0.7912], ["O", 0.8098, 0.1287, 0.8374], ["O", 0.8756, 0.9308, 0.8067], ["Ti", 0.6966, 0.9914, 0.6649], ["O", 0.327, 0.3028, 0.8219], ["O", 0.2942, 0.6631, 0.7225], ["O", 0.6783, 0.8724, 0.9598], ["O", 0.0258, 0.9917, 0.961], ["O", 0.9844, 0.3893, 0.7407], ["Sr", 0.7809, 0.6806, 0.814], ["O", 0.3065, 0.5743, 0.7911], ["O", 0.4959, 0.4946, 0.9603], ["O", 0.4149, 0.462, 0.9092], ["O", 0.8394, 0.6688, 0.6436], ["O", 0.4786, 0.983, 0.9616], ["O", 0.6581, 0.3293, 0.9581], ["O", 0.1234, 0.0732, 0.909], ["Ti", 0.9996, 0.6947, 0.6613], ["O", 0.1648, 0.8365, 0.6455], ["O", 0.5486, 0.1088, 0.8568], ["O", 0.7169, 0.0886, 0.7755], ["O", 0.1167, 0.422, 0.6898], ["O", 0.5086, 0.8345, 0.9088], ["O", 0.8408, 0.6717, 0.9632], ["Sr", 0.6476, 0.6536, 0.6735], ["O", 0.501, 0.1859, 0.7968], ["Ti", 0.1102, 0.5489, 0.7194], ["Sr", 0.9791, 0.1641, 0.7367], ["Sr", 0.988, 0.7913, 0.735], ["O", 0.6119, 0.8692, 0.6978], ["O", 0.6426, 0.1419, 0.9202], ["O", 0.3774, 0.6693, 0.9619], ["Ti", 0.6589, 0.4726, 0.7364], ["O", 0.8941, 0.3514, 0.9045], ["O", 0.3298, 0.6534, 0.6477], ["Ti", 0.4637, 0.1117, 0.9315], ["Ti", 0.6102, 0.1628, 0.7664], ["O", 0.4805, 0.3146, 0.7356], ["O", 0.1126, 0.1486, 0.6906], ["Sr", 0.3585, 0.8446, 0.6833], ["O", 0.842, 0.1616, 0.6415], ["O", 0.079, 0.5437, 0.8614], ["O", 0.7227, 0.3342, 0.7505], ["Sr", 0.8345, 0.3575, 0.6776], ["Ti", 0.0801, 0.4371, 0.8898], ["Sr", 0.6134, 0.9094, 0.8608], ["Ti", 0.6573, 0.8117, 0.7338], ["O", 0.2157, 0.5442, 0.9161], ["O", 0.3139, 0.9798, 0.9136], ["O", 0.9928, 0.5381, 0.6432], ["O", 0.7197, 0.5578, 0.9078], ["O", 0.9128, 0.437, 0.8032], ["O", 0.0076, 0.0362, 0.6437], ["Ti", 0.9788, 0.6678, 0.9459], ["O", 0.8133, 0.5838, 0.7627], ["O", 0.3258, 0.1238, 0.9587], ["O", 0.1363, 0.808, 0.9623], ["O", 0.0762, 0.6374, 0.7549], ["O", 0.9133, 0.7157, 0.8571], ["O", 0.216, 0.1912, 0.7498], ["Ti", 0.1439, 0.0179, 0.671], ["O", 0.7939, 0.8571, 0.8901], ["O", 0.5747, 0.7146, 0.829], ["O", 0.4729, 0.0508, 0.7429], ["O", 0.4878, 0.2704, 0.9114], ["Sr", 0.3465, 0.4504, 0.7429], ["O", 0.8476, 0.1956, 0.9602], ["Ti", 0.9111, 0.4768, 0.767], ["O", 0.0129, 0.7813, 0.9128], ["Sr", 0.4674, 0.2999, 0.676], ["O", 0.6508, 0.3185, 0.6456], ["O", 0.5343, 0.5141, 0.7841], ["O", 0.1946, 0.3571, 0.9599], ["Sr", 0.8935, 0.0432, 0.9258], ["O", 0.7129, 0.4802, 0.7006], ["Sr", 0.3179, 0.7999, 0.7698], ["Ti", 0.2856, 0.4844, 0.6655], ["O", 0.0031, 0.8483, 0.6844], ["O", 0.551, 0.7865, 0.7665], ["Sr", 0.1358, 0.0717, 0.8003], ["O", 0.0305, 0.6292, 0.6969], ["O", 0.7003, 0.8588, 0.6433], ["O", 0.8367, 0.9069, 0.7396], ["O", 0.8525, 0.1238, 0.6905], ["Sr", 0.7702, 0.3288, 0.8522], ["Ti", 0.4231, 0.0471, 0.8296], ["Ti", 0.8454, 0.7308, 0.8905], ["O", 0.6255, 0.6337, 0.7286], ["Sr", 0.1666, 0.7987, 0.8689], ["O", 0.5458, 0.9956, 0.6484], ["Ti", 0.5552, 0.4446, 0.9263], ["Ti", 0.0083, 0.1833, 0.6644], ["O", 0.3907, 0.4786, 0.6932], ["Ti", 0.5118, 0.8447, 0.9451], ["O", 0.154, 0.3296, 0.6418], ["O", 0.3908, 0.8765, 0.8215], ["O", 0.6221, 0.4286, 0.834], ["O", 0.2092, 0.9557, 0.762]]}, "definitions": "The barrier for holes is the channel's valence edge less the insulator's, and that for electrons is the insulator's conduction edge less the channel's. By our own rule, the glass's valence edge passes over one filled level for every 20 anions, which in oxides usually puts it 0.2 to 0.7 eV under the highest, and with nitrogen can put it further. Its conduction edge passes over up to as many empty levels that are spread over fewer than ten atoms.", "run_times": ["r²SCAN and HSE06 on the channel's crystal (4 atoms): 11 s on 16 vCPUs (Intel Xeon).", "melt, quench and vibrations of the glass with PET-MAD, 6 runs (104 atoms): 2,027 to 2,237 s each on 4 vCPUs (AMD EPYC).", "r²SCAN relaxation of the glass in the DFT code, 6 runs (104 atoms): 113 to 345 s each on 16 vCPUs (AMD EPYC).", "levels of the glass in the DFT code, once with HSE06 and twice with dielectric-dependent PBE0, 6 runs (104 atoms): 245 to 674 s each on 16 vCPUs (AMD EPYC, Intel Xeon).", "melt and quench of the insulator on the channel with PET-MAD, 10 runs (281 atoms): 1,000 to 1,819 s each on 16 vCPUs (AMD EPYC).", "r²SCAN relaxation of the stack in the DFT code, 10 runs (371 atoms): 382 to 2,041 s each on 16 vCPUs (AMD EPYC, Intel Xeon)."]}